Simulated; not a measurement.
{"material": "I4₁/amd YSi₂(103) on Im-3m Nb(110)", "family": "joints between two conductors", "design": {"substrate": "Nb", "film": "YSi2", "fit": 1}, "method": "One abrupt interface between two stoichiometric slabs in vacuum, at 0 K, with the film strained to the substrate. Indices are on the axes of each space group's standard setting. Each crystal was relaxed beforehand in r²SCAN+rVV10 in VASP. The learned potential PET-MAD ranked its faces and endings, and with D3 chose the arrangement, and but for magnetic metals and some other magnets set the film's thinning and inner displacements and each slab's far face, which DFT holds as they are. r²SCAN+rVV10 in our DFT code (PAW, 480 eV, dipole correction) relaxed up to 6 Å on each side of the interface, and the same atoms of each slab alone, for up to three pairs of endings. The values are those of the pair with the highest work of separation less the cost of its two cuts, which is the potential's less what the bare slabs gain in DFT.", "check_against_measurements": {"summary": "The works were compared with published values for 30 pairs. The 6 pairs of solid elements, whose values rest on estimated surface energies, were 0.27 J/m² off (root mean square), but the 24 of a metal on a carbide, nitride or boride, mostly measured as liquid drops and then raised by 28% (the median by which the solid metals' calculated surface energies exceed their liquids' measured surface tensions), were 1.3 J/m² too high on average, and their differences hardly beat predicting none (1.15 against 1.26 J/m²). The work functions of 41 faces, nearly all of elements, were 0.31 eV off, and 0.11 eV too low on average. Works between other compounds, and the distance, are unchecked. About a fifth of the library was added after this comparison: most of its magnets, ordered alloys and semimetals, every crystal of over 24 atoms, and those with Pr, Nd or a noble gas.", "properties": {"work of separation": {"bar": "missed, with an error in a change of 1.18 J/m², against a bar of 0.45 and 1.44 for predicting no change", "least_change_taken_as_resolved": "1.45 J/m²"}, "contact potential": {"bar": "missed, with an error in a change of 0.41 eV, against a bar of 0.30 and 0.82 for predicting no change", "least_change_taken_as_resolved": "0.45 eV"}}}, "warnings": ["Nothing tests how far the two crystals would react in time, or whether this interface could be grown. Other faces, endings or oxygen contents can give very different values."], "caution": "Some of these results are doubtful; see the notes after them.", "substrate": {"formula": "Nb", "space_group": "Im-3m", "lattice_lengths_A": [3.294, 3.294, 3.294], "face": "(110)", "cells_in_the_ending": 1, "outer_planes_before_relaxing": "Nb, Nb at 2.3 Å", "bare_work_function_eV": 4.67}, "film": {"formula": "YSi2", "space_group": "I4_1/amd", "lattice_lengths_A": [3.953, 3.953, 14.593], "face": "(103)", "cells_in_the_ending": 1, "outer_planes_before_relaxing": "Si, YSi at 0.8 Å, YSi at 1.6 Å, Si at 2.3 Å", "on_the_relaxed_bare_face": "each element's outermost atom lies at a depth of 0.0 Å for Si and 0.9 Å for Y", "note": "The lattice lengths are the unstrained crystal's, and the bare levels the strained film's.", "bare_work_function_eV": 4.3}, "fit": "3 cells of YSi₂(103) on 14 of Nb(110), with [33-1] along [3-35], in 107.4 Å² and 142 atoms; the film is strained by −0.6% and −3.0% in the plane and +2.3% along its normal", "values": {"work_of_separation_J_per_m2": 3.59, "shortest_distance_across_A": 2.5, "contact_potential_eV": -0.37}, "standard_errors": {}, "definitions": {"work_of_separation_J_per_m2": "The energy to part the interface into two relaxed slabs, with the film still strained.", "shortest_distance_across_A": "The shortest distance between an atom of the substrate and one of the film.", "contact_potential_eV": "The film's work function less the substrate's, on the bare faces that join."}, "search": ["the learned potential PET-MAD, with D3's dispersion, relaxed 32 placings, and has a work of separation of 3.65 J/m² for this one", "YSi₂ ends, before relaxing and in one cell of its face, in Si, YSi at 0.8 Å, YSi at 1.6 Å, Si at 2.3 Å"], "other_endings": [], "bonding": "shortest distance across 2.50 Å (Si–Nb, the film's atom first); contacts within 1.17 times their covalent radii and 0.7 Å of both atoms' shortest: Si–Nb 29.8 per nm² at 2.50–3.22 Å, Y–Nb 2.8 per nm² at 3.20–3.38 Å", "structure": {"cell_A": [[-0.951, 10.759, 0.0], [-9.51, -5.379, 0.0], [0.0, 0.0, 35.84]], "symbols": "Nb Nb Nb Nb Nb Nb Nb Nb Nb Nb Nb Nb Nb Nb Nb Nb Nb Nb Nb Nb Nb Nb Nb Nb Nb Nb Nb Nb Nb Nb Nb Nb Nb Nb Nb Nb Nb Nb Nb Nb Nb Nb Nb Nb Nb Nb Nb Nb Nb Nb Nb Nb Nb Nb Nb Nb Nb Nb Nb Nb Nb Nb Nb Nb Nb Nb Nb Nb Nb Nb Si Si Y Y Si Si Si Si Y Y Si Si Si Si Y Y Si Si Si Si Y Y Si Si Si Si Y Y Si Si Si Si Y Y Si Si Si Si Y Y Si Si Si Si Y Y Si Si Si Si Y Y Si Si Si Si Y Y Si Si Si Si Y Y Si Si Si Si Y Y Si Si", "substrate_atoms": 70, "positions_from_the_learned_potential_A": [[-7.61, -2.69, 6.69], [-6.66, -1.35, 8.91], [-7.61, -2.69, 11.26], [-6.66, -1.35, 13.57], [-7.49, -2.77, 16.04], [-8.56, -0.0, 6.69], [-7.61, 1.34, 8.91], [-8.56, -0.0, 11.26], [-7.65, 1.32, 13.55], [-8.61, -0.22, 15.91], [-9.51, 2.69, 6.69], [-8.56, 4.03, 8.91], [-9.51, 2.69, 11.26], [-8.52, 3.99, 13.56], [-9.56, 2.48, 15.96], [-5.71, 8.07, 6.69], [-3.81, -1.35, 8.91], [-5.71, 8.07, 11.26], [-3.83, -1.27, 13.55], [-4.79, -2.59, 15.9], [-5.71, -0.0, 6.69], [-4.76, 1.34, 8.91], [-5.71, -0.0, 11.26], [-4.78, 1.41, 13.56], [-5.73, 0.07, 15.87], [-6.66, 2.69, 6.69], [-5.71, 4.03, 8.91], [-6.66, 2.69, 11.26], [-5.68, 4.08, 13.59], [-6.71, 2.68, 15.86], [-7.61, 5.38, 6.69], [-6.66, 6.72, 8.91], [-7.61, 5.38, 11.26], [-6.62, 6.73, 13.6], [-7.53, 5.33, 15.99], [-2.86, -0.0, 6.69], [-1.9, 1.34, 8.91], [-2.85, -0.0, 11.26], [-1.9, 1.4, 13.57], [-2.92, 0.3, 15.9], [-3.81, 2.69, 6.69], [-2.86, 4.03, 8.91], [-3.8, 2.69, 11.26], [-2.82, 4.08, 13.66], [-3.91, 2.96, 15.94], [-4.76, 5.38, 6.69], [-3.81, 6.72, 8.91], [-4.75, 5.38, 11.26], [-3.78, 6.76, 13.6], [-4.68, 5.63, 16.01], [-0.95, 10.76, 6.69], [-8.56, -4.04, 8.91], [0.0, 0.0, 11.26], [-8.5, -4.07, 13.58], [-10.38, 5.2, 15.73], [-0.95, 2.69, 6.69], [-9.51, -1.35, 8.91], [-0.95, 2.69, 11.26], [-9.5, -1.39, 13.61], [-0.72, 2.46, 15.93], [-1.9, 5.38, 6.69], [-0.95, 6.72, 8.91], [-1.9, 5.38, 11.26], [-0.97, 6.68, 13.67], [-1.87, 5.34, 16.2], [-2.86, 8.07, 6.69], [-1.9, 9.41, 8.91], [-2.85, 8.07, 11.26], [-1.91, 9.42, 13.51], [-2.93, 8.32, 15.82], [-3.44, 4.42, 29.15], [-5.31, 0.94, 28.63], [-4.23, 7.13, 28.31], [-6.02, 3.74, 27.66], [-7.48, 1.02, 27.73], [-3.28, 4.75, 26.89], [-2.24, 6.7, 26.09], [-4.08, 3.24, 25.33], [-5.51, 0.55, 25.34], [-4.82, 6.02, 24.52], [-6.24, 3.33, 24.54], [-2.07, 7.04, 23.82], [-7.07, 1.78, 23.02], [-2.91, 5.48, 22.27], [-4.35, 2.75, 22.3], [-3.63, 8.21, 21.5], [-5.09, 5.54, 21.48], [-7.03, 1.91, 20.63], [-5.95, 3.95, 20.05], [-1.72, 7.68, 18.04], [-3.19, 4.97, 19.27], [-4.91, 1.54, 18.68], [-4.08, 7.4, 18.0], [-5.78, 4.19, 17.72], [-6.93, 6.21, 29.15], [-8.8, 2.73, 28.63], [-6.76, -1.83, 28.31], [-9.51, 5.53, 27.66], [-1.45, 8.19, 27.73], [-6.76, 6.54, 26.89], [-4.77, -2.27, 26.09], [-7.57, 5.03, 25.33], [-9.0, 2.34, 25.34], [-7.36, -2.94, 24.52], [-9.73, 5.12, 24.54], [-4.61, -1.93, 23.82], [-1.05, 8.96, 23.02], [-6.36, 7.3, 22.22], [-7.84, 4.56, 22.28], [-6.17, -0.7, 21.51], [-7.59, -3.37, 21.48], [-0.98, 9.18, 20.71], [-9.45, 5.85, 20.05], [-4.04, -1.08, 17.79], [-6.69, 6.81, 19.06], [-8.5, 3.54, 18.67], [-6.54, -1.22, 18.02], [-8.37, -4.48, 17.73], [-9.46, -2.75, 29.15], [-1.82, -0.86, 28.63], [-0.74, 5.34, 28.31], [-2.54, 1.94, 27.66], [-3.99, -0.77, 27.73], [-9.3, -2.42, 26.89], [-8.26, -0.47, 26.09], [-0.59, 1.45, 25.33], [-2.97, 9.52, 25.34], [-1.33, 4.23, 24.52], [-2.76, 1.54, 24.54], [-8.1, -0.14, 23.82], [-3.59, -0.01, 23.02], [-8.91, -1.65, 22.25], [-0.84, 0.98, 22.32], [-9.69, 1.09, 21.48], [-1.59, 3.75, 21.52], [-3.48, 0.08, 20.68], [-2.42, 2.13, 20.1], [-7.49, 1.1, 17.71], [-9.2, -2.09, 19.19], [-1.44, -0.23, 18.62], [-9.76, 0.56, 18.3], [-2.29, 2.56, 17.84]], "relaxed_positions_A": [[-7.61, -2.69, 6.69], [-6.66, -1.35, 8.91], [-7.61, -2.69, 11.26], [-6.67, -1.35, 13.52], [-7.53, -2.78, 16.0], [-8.56, -0.0, 6.69], [-7.61, 1.34, 8.91], [-8.56, 0.0, 11.26], [-7.63, 1.3, 13.51], [-8.64, -0.26, 15.88], [-9.51, 2.69, 6.69], [-8.56, 4.03, 8.91], [-9.51, 2.69, 11.26], [-8.54, 4.0, 13.53], [-9.49, 2.4, 15.84], [-5.71, 8.07, 6.69], [-3.81, -1.35, 8.91], [-5.71, 8.07, 11.26], [-3.84, -1.29, 13.5], [-4.85, -2.61, 15.9], [-5.71, -0.0, 6.69], [-4.76, 1.34, 8.91], [-5.71, 0.0, 11.26], [-4.76, 1.4, 13.53], [-5.72, 0.07, 15.86], [-6.66, 2.69, 6.69], [-5.71, 4.03, 8.91], [-6.66, 2.69, 11.26], [-5.7, 4.05, 13.55], [-6.71, 2.66, 15.85], [-7.61, 5.38, 6.69], [-6.66, 6.72, 8.91], [-7.61, 5.38, 11.26], [-6.66, 6.72, 13.56], [-7.57, 5.32, 16.01], [-2.86, -0.0, 6.69], [-1.9, 1.34, 8.91], [-2.85, 0.0, 11.26], [-1.89, 1.37, 13.56], [-2.94, 0.33, 15.94], [-3.81, 2.69, 6.69], [-2.86, 4.03, 8.91], [-3.8, 2.69, 11.26], [-2.84, 4.06, 13.62], [-3.93, 2.96, 15.96], [-4.76, 5.38, 6.69], [-3.81, 6.72, 8.91], [-4.75, 5.38, 11.26], [-3.82, 6.75, 13.55], [-4.73, 5.61, 15.96], [-0.95, 10.76, 6.69], [-8.56, -4.04, 8.91], [0.0, 0.0, 11.26], [-8.53, -4.08, 13.56], [-10.41, 5.03, 15.85], [-0.95, 2.69, 6.69], [-9.51, -1.35, 8.91], [-0.95, 2.69, 11.26], [-9.5, -1.43, 13.57], [-0.73, 2.37, 15.98], [-1.9, 5.38, 6.69], [-0.95, 6.72, 8.91], [-1.9, 5.38, 11.26], [-0.98, 6.67, 13.57], [-1.92, 5.32, 16.12], [-2.86, 8.07, 6.69], [-1.9, 9.41, 8.91], [-2.85, 8.07, 11.26], [-1.9, 9.41, 13.47], [-3.0, 8.35, 15.7], [-3.42, 4.53, 29.24], [-5.29, 1.05, 28.72], [-4.21, 7.25, 28.4], [-6.01, 3.85, 27.75], [-7.46, 1.13, 27.81], [-3.26, 4.86, 26.98], [-2.22, 6.81, 26.18], [-4.06, 3.35, 25.42], [-5.49, 0.66, 25.43], [-4.8, 6.14, 24.61], [-6.23, 3.44, 24.63], [-2.06, 7.15, 23.91], [-7.06, 1.9, 23.11], [-2.91, 5.61, 22.31], [-4.32, 2.89, 22.38], [-3.62, 8.37, 21.7], [-5.09, 5.65, 21.48], [-7.01, 2.02, 20.76], [-5.94, 4.01, 20.08], [-1.67, 7.97, 17.85], [-3.21, 4.99, 19.29], [-4.96, 1.54, 18.76], [-4.01, 7.38, 17.91], [-5.8, 4.2, 17.74], [-6.91, 6.33, 29.24], [-8.78, 2.84, 28.72], [-6.75, -1.72, 28.4], [-9.49, 5.64, 27.75], [-1.44, 8.31, 27.81], [-6.75, 6.66, 26.98], [-4.76, -2.15, 26.18], [-7.55, 5.15, 25.42], [-8.98, 2.46, 25.43], [-7.34, -2.83, 24.61], [-9.71, 5.24, 24.63], [-4.59, -1.81, 23.91], [-1.03, 9.07, 23.11], [-6.36, 7.4, 22.28], [-7.81, 4.69, 22.36], [-6.15, -0.59, 21.67], [-7.59, -3.27, 21.51], [-0.99, 9.25, 20.79], [-9.44, 5.92, 20.09], [-4.09, -1.11, 17.81], [-6.66, 6.85, 19.11], [-8.52, 3.55, 18.73], [-6.57, -1.22, 17.99], [-8.39, -4.46, 17.78], [-9.44, -2.64, 29.24], [-1.81, -0.74, 28.72], [-0.72, 5.45, 28.4], [-2.52, 2.06, 27.75], [-3.97, -0.66, 27.81], [-9.28, -2.31, 26.98], [-8.24, -0.36, 26.18], [-0.57, 1.56, 25.42], [-2.95, 9.63, 25.43], [-1.32, 4.35, 24.61], [-2.74, 1.65, 24.63], [-8.08, -0.02, 23.91], [-3.57, 0.11, 23.11], [-8.9, -1.55, 22.3], [-0.82, 1.11, 22.4], [-9.66, 1.22, 21.65], [-1.58, 3.88, 21.54], [-3.48, 0.22, 20.82], [-2.45, 2.24, 20.16], [-7.55, 1.07, 17.72], [-9.22, -2.0, 19.22], [-1.5, -0.14, 18.76], [-9.87, 0.68, 18.22], [-2.34, 2.55, 17.88]], "largest_force_eV_per_A": 0.078}, "notes_on_the_results": {"warnings": ["The joined cell has rearranged, moving an atom of Si in YSi₂ by 1.6 Å, and another search could end elsewhere."]}, "run_times": ["structure search with the learned potential PET-MAD and D3 (142 atoms): 206 s on 16 vCPUs (Intel Xeon).", "r²SCAN+rVV10 relaxation of a slab in our DFT code, 3 runs (70 to 142 atoms): 27 to 459 s each on 16 vCPUs (AMD EPYC, Intel Xeon).", "r²SCAN+rVV10 single point of a slab in our DFT code, 3 runs (70 to 142 atoms): 76 to 342 s each on 16 vCPUs (Intel Xeon)."]}